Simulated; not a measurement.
{"formula": "Cu2ZnSiS4", "space_group": "Pc", "property": "band gap under pressure", "method": {"name": "r²SCAN, from cells of slightly less and more volume with the shape and atoms relaxed, at 0 K", "program": "dft", "known_error": "In our tests of r²SCAN on nine mostly stiff crystals without moments, the gap's dE/d ln V was on average 1.0 eV from the measured one and its dE/dP 7 meV per GPa, though a soft crystal's error per GPa can be many times that."}, "notes": ["The remaining notes are on the crystal's structure and ground state.", "r²SCAN puts Cu's and Ag's filled d levels too high, so such a compound's gap is typically 0.6 to 1.1 eV too narrow, and can close."], "structure": {"cell": {"a": 6.111, "b": 6.368, "c": 9.575, "beta": 129.64}, "sites": [["Cu", "2a", 0, 0.154, 0], ["Cu", "2a", 0.2452, 0.3287, 0.7503], ["Zn", "2a", 0.7465, 0.3254, 0.2463], ["Si", "2a", 0.5031, 0.1733, 0.4987], ["S", "2a", 0.1562, 0.1751, 0.503], ["S", "2a", 0.376, 0.3298, 0.2584], ["S", "2a", 0.6206, 0.1424, 0.9944], ["S", "2a", 0.8623, 0.3262, 0.7395]], "relaxed_in": "r²SCAN", "starting_structure": "a calculated one from the Materials Project"}, "values": {"gap_slope_with_pressure_meV_per_GPa": 63.9, "gap_slope_with_log_volume_eV": -5.49, "least_direct_gap_slope_with_log_volume_eV": -5.49, "hydrostatic_bulk_modulus_GPa": 85.9}, "ground_state": {"method": "r²SCAN", "program": "dft", "energy_above_hull_meV_per_atom": 0, "band_gap_eV": 2.13, "magnetic_order": "none"}, "notes_on_the_results": {"notes": ["With 2% less and more volume (steps of 0.02 in ln V), and the shape and atoms relaxed, the pressure changes by +1.80 and −1.63 GPa, which is a bulk modulus of 85.9 GPa. Each 1% of volume changes a by 0.29%, b by 0.34% and c by 0.34%, and the angles too.", "The r²SCAN gap changes by +110 meV when squeezed and by −109 meV when stretched, so dE/d ln V is −5.49 eV and dE/dP is 63.9 meV per GPa.", "The gap stays direct, so the least direct gap has nearly the same slope."]}, "run_times": {"this_property": ["r²SCAN relaxation in a fixed cell, 7 runs (16 atoms, 150 k-points): from 24 s (2 steps) to 58 s (6 steps) on 16 vCPUs (AMD EPYC), summing to 4.8 min.", "r²SCAN single point with band energies, 3 runs (16 atoms, 36 k-points, bands at 58 k-points): 9 to 34 s each on 16 vCPUs, summing to 52 s.", "Together these used 90 vCPU-minutes."]}}